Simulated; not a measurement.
{"formula": "Gd(NO3)(OH)2", "space_group": "P2_1", "property": "relaxed structure and ground state", "method": {"name": "vdW-DF-cx", "program": "VASP 6.6.1", "in_general": "The crystal is relaxed with density functional theory in VASP, a plane-wave PAW code, using vdW-DF-cx, a nonlocal van der Waals functional, with spin. DFT starts from a learned potential's guess (PET-MAD or PET-OMat) where that lies near the starting structure, and from the starting structure too where the guess goes far. A few collinear magnetic orders are tried wherever a moment survives, and the relaxation keeps the starting symmetry unless such an order lowers it. All this is at 0 K, for perfectly ordered crystals, without zero-point energy, spin–orbit coupling or a Hubbard U. VASP gives the energies, forces and stresses, and our own optimiser moves the atoms and the cell, with the stress corrected for the finite cutoff."}, "caution": "Some of these results are doubtful; see the notes after them.", "values": {"volume_Å3_per_atom": 9.98, "density_g_per_cm3": 4.68, "formation_energy_eV_per_atom": -1.581, "band_gap_eV": 3.4, "least_direct_gap_eV": 3.4, "magnetic_order": "antiferromagnetic", "net_spin_moment_μB_per_formula_unit": 0.0, "largest_atomic_spin_moment_μB": 6.84}, "structure": {"cell": {"a": 6.3, "b": 3.708, "c": 7.734, "beta": 96.23}, "sites": [["Gd", "2a", 0.2382, 0, 0.4089], ["N", "2a", 0.2803, 0.3698, 0.0731], ["H", "2a", 0.0927, 0.9994, 0.7593], ["H", "2a", 0.3334, 0.4789, 0.6924], ["O", "2a", 0.0193, 0.0066, 0.6411], ["O", "2a", 0.1538, 0.108, 0.0856], ["O", "2a", 0.3132, 0.5019, 0.9331], ["O", "2a", 0.3762, 0.4922, 0.2172], ["O", "2a", 0.3764, 0.4935, 0.5747]], "relaxed_in": "vdW-DF-cx", "starting_structure": "a measured one from the Crystallography Open Database", "before_relaxation": {"space_group": "P2_1", "cell": {"a": 6.355, "b": 3.723, "c": 7.749, "beta": 96.92}, "sites": [["Gd", "2a", 0.2369, 0, 0.4086], ["N", "2a", 0.2769, 0.3697, 0.0728], ["H", "2a", 0.0838, 0.9987, 0.7533], ["H", "2a", 0.3261, 0.4976, 0.6797], ["O", "2a", 0.02, 0.0097, 0.6403], ["O", "2a", 0.1529, 0.1111, 0.0842], ["O", "2a", 0.3104, 0.5017, 0.9319], ["O", "2a", 0.371, 0.4787, 0.2138], ["O", "2a", 0.3785, 0.5037, 0.5749]]}}, "measured": ["Measured at an unlisted temperature: a = 6.355 Å, b = 3.723 Å, c = 7.749 Å and β = 96.92° (Song et al., Chemistry of Materials, 2017; COD 4002700). The relaxed volume is 1.3% smaller. In the measured cell, the relaxed fractional coordinates put every atom but H within 0.07 Å of its measured place, and every H within 0.13 Å. A measured place of H is often rough, above all where it was found with X-rays, which hardly see H and put it too near the atom that it is bonded to."], "notes_on_the_results": {"notes": ["Relaxed Gd(NO₃)(OH)₂: space group P2_1, 18 atoms in the primitive cell, 9.98 Å³ per atom, 4.68 g/cm³", "Neighbours: Gd has 9 O at 2.35 to 2.60 Å. N has 3 O (1 at 1.23, 1 at 1.27 and 1 at 1.29 Å). H1 has 1 O at 0.98 Å, and faces 1 O at 2.54 Å (O–H···O 158°). H2 has 1 O at 0.98 Å, and faces 1 O at 1.88 Å (O–H···O 167°). O1 and O5 have 1 H at 0.98 Å and 3 Gd at 2.35 to 2.48 Å. O2 has 1 N at 1.27 Å and 1 Gd at 2.53 Å. O3 has 1 N at 1.23 Å. O4 has 1 N at 1.29 Å and 2 Gd at 2.56 and 2.60 Å. The shortest Gd–Gd distance is 3.71 Å.", "The strongest bonds, judged by their lengths, form layers, and the shortest contact between those is H–O at 1.88 Å. Between atoms other than H it is O–O at 2.84 Å.", "DFT ends in this structure both from the starting structure and from a learned potential's guess.", "Formation energy: −1.581 eV per atom, from hcp Gd (space group P6_3/mmc, antiferromagnetic in vdW-DF-cx, unlike the real metal), N₂ molecules, H₂ molecules and O₂ molecules.", "Magnetism: antiferromagnetic, with no net moment. Spins are parallel out to 3.71 Å, and opposed in all of the Gd–Gd pairs at 3.91 Å. The spins form alternating (100) layers, 3.0 to 3.3 Å apart. The moments within atomic spheres, whose radii are about 0.4 of each atom's shortest bond and so grow with it, are Gd ±6.84 μB.", "This is the lowest state found from ten collinear starts. On the structure relaxed from parallel spins, rougher runs with fewer k-points give the states these energies in meV per Gd, by the share of Gd–Gd pairs that are opposed: all at 3.71 Å, half at 3.92 Å and half at 6.95 Å, −1.3; this order (none at 3.71 Å, all at 3.92 Å and all at 6.95 Å), −1.0; none at 3.71 Å, half at 3.92 Å and all at 6.95 Å, −0.9; none at 3.71 Å, half at 3.92 Å and none at 6.95 Å, −0.5; parallel, 0. With each relaxed and with the full k-points, this state lies 1.0 meV per Gd below parallel spins. The order that is lowest in the list has no final run to set against this one, so the pattern of the opposed spins is in doubt. The list leaves out further states, from +0.8 up.", "Band gap (vdW-DF-cx): 3.40 eV, direct, at a point near k = (0.43, 0.41, −0.09). The conduction bands are as low at the zone-boundary point k = (0, 0.5, 0), to within 0.01 eV. Here k is in the reciprocal axes of the conventional cell."], "on_the_method": {"caveats": ["The order that is lowest in the list has no final run to set against this one, so the pattern of the opposed spins is in doubt."]}}, "run_times": {"this_calculation": ["VASP, vdW-DF-cx single point, 16 runs (spin-polarised, light settings): from 49 s (18 atoms, 30 k-points) to 4.8 min (36 atoms, 16 k-points) on 32 vCPUs, summing to 38 min.", "The learned potential PET-OMat, finite-difference Hessian to precondition DFT's relaxation, 4 runs (18 atoms): 10 to 15 s each on 4 vCPUs (AMD EPYC), summing to 51 s.", "VASP, vdW-DF-cx relaxation, 4 runs (18 atoms, spin-polarised): from 7.7 min (32 k-points, 7 steps) to 13 min (120 k-points, 3 steps) on 32 vCPUs, summing to 41 min.", "VASP, vdW-DF-cx single point with band energies (18 atoms, 120 k-points, bands at 355 k-points, spin-polarised): 12 min on 32 vCPUs (AMD EPYC).", "Together these used 49 vCPU-hours."]}}